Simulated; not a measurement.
{"formula": "Fr3AlF6", "space_group": "Fm-3m", "property": "spin–orbit splittings at the band edges", "method": {"name": "r²SCAN with spin–orbit coupling", "program": "dft", "known_error": "In our tests on 11 semiconductors with no atom heavier than tellurium, r²SCAN's split-off energies were typically 5% under the measured ones (in Carrier and Wei, arXiv:cond-mat/0403409), while its gaps are usually too narrow, and its spin splittings have had only one test against measurement (Sakano et al., arXiv:1205.3005)."}, "notes": ["The bands, and so the gap, were made self-consistent with spin–orbit coupling, with no atom moved.", "The crystal has an inversion, which with time reversal keeps every level twofold, so no band's spins are split.", "The remaining notes are on the crystal's structure and ground state.", "Nearly all the compounds of Fr from which the hull is built are copies of like elements' compounds, so a missing competing phase is likelier than usual.", "The gap of a halide in r²SCAN is typically 25 to 35% too narrow, by our tests."], "structure": {"cell": {"a": 9.436}, "sites": [["Fr", "4a", 0, 0, 0], ["Fr", "8c", 0.25, 0.25, 0.25], ["Al", "4b", 0.5, 0.5, 0.5], ["F", "24e", 0.3069, 0, 0]], "relaxed_in": "r²SCAN", "starting_structure": "a guess, made by putting other elements into another crystal's structure, with its cell estimated from like compounds, by learned potentials and a fit to DFT's volumes"}, "values": {"r²SCAN_gap_without_the_coupling_eV": 6.61, "r²SCAN_gap_with_the_coupling_eV": 6.55, "valence_top_at": "L", "conduction_bottom_at": "Γ", "valence_spin_splitting_meV": 0, "valence_spin_splitting_coefficient_α_eV_Å": 0, "conduction_spin_splitting_meV": 0, "conduction_spin_splitting_coefficient_α_eV_Å": 0}, "ground_state": {"method": "r²SCAN", "program": "dft", "energy_above_hull_meV_per_atom": 0, "magnetic_order": "none"}, "notes_on_the_results": {"notes": ["Without the coupling, the valence edge at L has three levels within 63 meV. With it, the second pair of levels there lies 95 meV lower than the first, and the third 148 meV lower. The closest fit to one threefold level has a split-off energy of 92 meV. That doesn't count as a value, since the fit misses one of the levels by 34 meV.", "Without the coupling, the conduction edge isn't a threefold level that lies clear of the other bands, so it gets no split-off energy."]}, "run_times": {"this_property": ["r²SCAN+SOC single point with band energies (10 atoms, 4×4×4 k-mesh, with a search for the band edges over many further k-points): 60 s on 16 vCPUs (Intel Xeon)."]}}